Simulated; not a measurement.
{"title": "HBr turning OH into H₂O, on hydroxylated wurtzite ZnO(10-10), with 3.0 terminal OH, 3.0 bridging OH and 3.0 H₂O per nm²", "sort": "an anion's removal by an acid", "process": "chemical etching, by neutral molecules or atoms in a vacuum, with no ions, light or solvent", "equation": "*Zn + *OH + HBr(g) → *Zn–Br + H₂O(g)", "notation": "A star marks an atom that is bound to the rest of the solid, a dot a dangling bond, and (g) one molecule or atom in the gas.", "surface": "hydroxylated wurtzite ZnO(10-10), with 3.0 terminal OH, 3.0 bridging OH and 3.0 H₂O per nm².", "molecules": ["HBr, hydrogen bromide"], "series": [{"series": "A molecule parts over two of the surface's atoms (the proton's relay: none; the surface: hydroxylated wurtzite ZnO(10-10), with 3.0 terminal OH, 3.0 bridging OH and 3.0 H₂O per nm²; the atoms to which its halves are drawn: Zn and OH)", "what_changes": "the etchant", "here": "HBr"}, {"series": "A molecule parts over two of the surface's atoms (the etchant: HBr; the proton's relay: none; the atoms to which its halves are drawn: a cation and OH)", "what_changes": "the surface and its site", "here": "hydroxylated wurtzite ZnO(10-10), with 3.0 terminal OH, 3.0 bridging OH and 3.0 H₂O per nm²; Zn and OH"}], "method": {"slab": "The slab was cut from the bulk crystal, with 4 bilayers, of which the lowest 2 are held. Water was partly split on it, at places that were sought with the learned potential PET-MAD and ranked in r²SCAN+rVV10. Its back has the same ending, which is held too. For this record DFT relaxed all but the 88 held atoms of the slab's 176 (Zn₆₄H₃₂O₈₀), in a periodic cell of 12.90 by 10.39 Å at 90° (1.34 nm²) that is 30 Å high. The cell's sides and the held atoms' places were set beforehand, with our DFT code, another plane-wave PAW code.", "dft": "Plane-wave PAW DFT in VASP 6.6.1, with a cutoff of 500 eV, the Γ point alone, Gaussian smearing of 0.01 eV and a dipole correction. Each gas is one molecule in a box, at the same cutoff. The PAW datasets are VASP's Br_GW, H_GW, O_GW_new and Zn_GW, whose projectors are applied in real space on slabs. Structures were converged on r²SCAN+rVV10's own forces, to 0.03 eV/Å unless a doubt says otherwise, by our optimiser, in which a learned potential only chooses the next point. Each energy is then a single point from a fresh start, with its total moment held at a whole number. Where a closed shell on a slab had orbitals that polarise easily, or a narrow gap, a start with opposed moments was tried too, and a triplet if that won, if the gap was narrow or, in r²SCAN+rVV10, if one atom had filled and empty levels close together. A molecule with a small gap was tried at other total moments. Other methods began from r²SCAN+rVV10's moments, and on a slab kept an open shell's total. The lowest state is given, and that search can miss a lower one. The values in HSE06-D3(BJ), rev-vdW-DF2 and RPBE are such single points on r²SCAN+rVV10's structures, and not those methods' own minima or saddles. RPBE has no dispersion term, so can put a state that dispersion binds, as it does a large adsorbed molecule, far too high. Short launches in RPBE start each run, seed its spins, and print the charges of r²SCAN+rVV10's orbitals, which they then hold still. Their energies and forces, of which VASP can warn, aren't used. HSE06's exact exchange is on VASP's coarser grid (PRECFOCK = Fast), which by an estimate puts about 1% of such cases off by 0.02 to 0.05 eV, or over 10% of a small value.", "search": "Paths were searched with the potential PET-MAD (PET-MAD-S 1.6, learned from r²SCAN without spin), with D3(BJ) added. From 5 choices of reacting atoms it relaxed 128 poses with the bonds half made, tried to climb from 13 of them to saddles, and drove the bonds from 16 other starts, and found 15 paths, repeats included. The choices were of these sorts: over two bonded atoms; over two atoms that aren't bonded. One of the lowest paths was then tried in DFT. A lower path, or another reaction altogether, may exist. Any barrier between the gas and the path's start wasn't searched for in DFT. Beside those counts, a second search from 26 new starts, with another learned potential, offered DFT no further path. The lowest product was also sought by a second search, from new starts.", "zero_point_terms": "They are harmonic, from the vibrations of 9 atoms at and around the reacting bonds, with all the others held. DFT's are from central differences of 0.03 Å, which soften the turning of an X–H, so that a free H₂'s or HF's reads up to about 200i cm⁻¹. "}, "known_errors": ["This sort of step hasn't been checked against measurements. Where 17 saddles from the same search were set against experiments, mostly for small molecules on silicon and metals, r²SCAN+rVV10's energy from the gas was off by 0.38 eV on average (70% of their mean size), and too low in 16. These checks, and any counts of repeated searches, are from calculations in our DFT code, another code. The quickest 26 of 28 steps that were searched afresh in both codes had the same sort of outcome, though in one a search found only a part of the path. Their r²SCAN+rVV10 barriers and other energies differed by a mean 0.018 eV (under 2%), and by at most 0.05 eV but for two reaction energies (0.13 and 0.28 eV), whose searches probably found different products. The other 2 weren't compared.", "In a random 44 steps with a whole barrier, a harder search from another seed moved that by a mean 0.04 eV (3%), and lowered no highest saddle by over 0.05 eV, but in two it found only a barrier 0.3 or 0.5 eV (5 or 48%) higher. Of eight with a partial or stray path, it lowered one by 1.05 eV (75% of those barriers' mean). Of 11 with no barrier, it gave a saddle in one. ", "Energies are electronic ones, extrapolated to no smearing, with no zero-point, thermal or entropy terms and no spin–orbit coupling. They hold for this slab and coverage, and the slab's size wasn't varied for this case."], "reacting_bonds": {"mechanism_searched": "The molecule's Br goes to Zn. Its H goes to OH, which leaves as H₂O.", "site_and_mechanism": "over two bonded atoms", "bonds_to_form": ["Zn149–Br177", "O164–H178"], "bonds_to_break": ["Br177–H178"], "bonds_free_to_break_or_stay": ["O164–Zn149"]}, "outcome": "No barrier was found along this path. DFT followed it downhill to the reacted state. It starts 0.13 eV below the reactants apart, with the gas's nearest atom 2.6 Å from one of the surface's. The step's largest rise is from the path's end to the products apart.", "values": [{"quantity": "barrier from the path's start to its end", "definition": "No saddle was found, in r²SCAN+rVV10. The other methods didn't test that.", "eV": {"r²SCAN+rVV10": 0.0}}, {"quantity": "largest rise", "definition": "Each method's own largest rise from one state to a later one, between the reactants and the products, among the states that it calculated. In r²SCAN+rVV10 it's from the path's end to the products apart.", "eV": {"r²SCAN+rVV10": 0.56, "HSE06-D3(BJ)": 0.47, "rev-vdW-DF2": 0.44, "RPBE": 0.05}, "agreement": "The slab's 3 methods with dispersion span 0.12 eV, or 21% of r²SCAN+rVV10's value.", "zero_point_term_to_add_eV": {"r²SCAN+rVV10": -0.09}}, {"quantity": "reaction energy", "definition": "The energy of the products apart less that of the reactants apart. It's negative where the step releases energy. The surface after was relaxed from this path's end, and may not be in its lowest form.", "eV": {"r²SCAN+rVV10": -1.04, "HSE06-D3(BJ)": -1.2, "rev-vdW-DF2": -0.95, "RPBE": -0.91}, "agreement": "The slab's 3 methods with dispersion agree on the sign, and span 0.25 eV, or 24% of r²SCAN+rVV10's value. RPBE, without dispersion, has the same sign as r²SCAN+rVV10.", "zero_point_term_to_add_eV": {"r²SCAN+rVV10": 0.06}}, {"quantity": "reaction energy before anything leaves", "definition": "The energy of the path's end less that of the reactants apart.", "eV": {"r²SCAN+rVV10": -1.6, "HSE06-D3(BJ)": -1.66, "rev-vdW-DF2": -1.4, "RPBE": -0.96}, "agreement": "The slab's 3 methods with dispersion agree on the sign, and span 0.26 eV, or 16% of r²SCAN+rVV10's value. RPBE, without dispersion, has the same sign as r²SCAN+rVV10.", "zero_point_term_to_add_eV": {"r²SCAN+rVV10": 0.15}}, {"quantity": "desorption energy of what leaves", "definition": "The energy of the products apart less that of the path's end. It includes the surface's relaxation afterwards, and no barrier to it was searched for.", "eV": {"r²SCAN+rVV10": 0.56, "HSE06-D3(BJ)": 0.47, "rev-vdW-DF2": 0.44, "RPBE": 0.05}, "agreement": "The slab's 3 methods with dispersion agree on the sign, and span 0.12 eV, or 21% of r²SCAN+rVV10's value. RPBE, without dispersion, has the same sign as r²SCAN+rVV10.", "zero_point_term_to_add_eV": {"r²SCAN+rVV10": -0.09}}], "notes": ["A separate search over sites and conformers found no product of this equation alone that lies more than 0.05 eV below this path's."], "states": {"about": "All of these are r²SCAN+rVV10's, unless a key names another method. An atom's number is its place in the cell, and a bonded neighbour is any atom within about 1.3 times the sum of the covalent radii, which at a saddle can be a mere contact. Energies count from the surface before the step, with any arriving gas far away. Stiff vibrations are the harmonic ones above 1300 cm⁻¹, of the atoms around the reacting bonds alone. A slab's gap and edges are those of the whole thin slab at its k-points, surface states and underside included, so they aren't the material's own. Where a molecule has no bound empty level, its LUMO is a state of its box. The dipole is the whole cell's, and is positive where its positive end is on top. Bader's charges are from VASP's smooth valence density, in basins that critic2 found, and in tests lay up to 0.23 e from those of our DFT code (about 6% of Si's, and 10% of H's). ", "in_order": [{"state": "the surface before the step", "is": "a minimum", "lengths_Å": {"O164–Zn149": 1.93}, "stiff_vibrations_per_cm": [3127, 3815], "bonded_neighbours_Å": {"Zn149": "O164 1.93, O129 1.97, O121 1.98, O138 2.01", "O164": "H173 0.96, Zn149 1.93"}, "bader_charges_e": {"Zn149": 1.29, "O164": -1.29}, "gap_eV": {"r²SCAN+rVV10": 1.77, "HSE06-D3(BJ)": 3.11}, "band_edges_from_the_vacuum_eV": {"r²SCAN+rVV10": {"highest_filled": -5.85, "lowest_empty": -4.08}, "HSE06-D3(BJ)": {"highest_filled": -6.8, "lowest_empty": -3.69}}, "dipole_e_Å": -0.05}, {"state": "the arriving gas", "is": "a molecule of HBr", "lengths_Å": {"Br177–H178": 1.42}, "stiff_vibrations_per_cm": [2650], "bonded_neighbours_Å": {"Br177": "H178 1.42", "H178": "Br177 1.42"}, "bader_charges_e": {"Br177": -0.13, "H178": 0.13}, "homo_lumo_gap_eV": {"r²SCAN+rVV10": 6.77, "HSE06-D3(BJ)": 7.31}}, {"state": "the path's start", "is": "no minimum, but the point from which DFT's free relaxation began, as the potential's search placed it", "energy_eV": -0.13, "lengths_Å": {"Zn149–Br177": 5.11, "O164–H178": 2.88, "Br177–H178": 1.42, "O164–Zn149": 1.93}}, {"state": "the path's end", "is": "a minimum", "energy_eV": -1.6, "lengths_Å": {"Zn149–Br177": 2.37, "O164–H178": 0.97, "Br177–H178": 2.55, "O164–Zn149": 4.37}, "stiff_vibrations_per_cm": [1636, 3193, 3635, 3707], "bonded_neighbours_Å": {"Zn149": "O121 1.97, O129 1.97, O138 2.02, Br177 2.37", "O164": "H173 0.97, H178 0.97", "Br177": "Zn149 2.37", "H178": "O164 0.97"}, "bader_charges_e": {"Zn149": 1.2, "O164": -1.34, "Br177": -0.61, "H178": 0.68}, "gap_eV": {"r²SCAN+rVV10": 1.79, "HSE06-D3(BJ)": 3.12}, "dipole_e_Å": -0.36}, {"state": "the surface after the step", "is": "a minimum", "lengths_Å": {"Zn149–Br177": 2.38}, "stiff_vibrations_per_cm": [3161], "bonded_neighbours_Å": {"Zn149": "O129 1.97, O121 1.97, O138 2.01, Br177 2.38", "Br177": "Zn149 2.38"}, "bader_charges_e": {"Zn149": 1.2, "Br177": -0.61}, "gap_eV": {"r²SCAN+rVV10": 1.78, "HSE06-D3(BJ)": 3.11}, "band_edges_from_the_vacuum_eV": {"r²SCAN+rVV10": {"highest_filled": -6.21, "lowest_empty": -4.43}, "HSE06-D3(BJ)": {"highest_filled": -7.16, "lowest_empty": -4.05}}, "dipole_e_Å": -0.31}, {"state": "the leaving gas", "is": "a molecule of H₂O", "lengths_Å": {"O164–H178": 0.96}, "stiff_vibrations_per_cm": [1638, 3786, 3889], "bonded_neighbours_Å": {"O164": "H178 0.96, H173 0.96", "H178": "O164 0.96"}, "bader_charges_e": {"O164": -1.24, "H178": 0.62}, "homo_lumo_gap_eV": {"r²SCAN+rVV10": 7.19, "HSE06-D3(BJ)": 7.96}}]}, "structures": {"about": "Positions in Å of the reacting groups and the atoms that hold them, with the vacuum along +z. The minima and saddles are r²SCAN+rVV10's. The slab is periodic in its plane, so two bonded atoms may be printed a cell apart.", "the path's start": "O121 3.21 7.14 16.74; O129 0.01 7.15 16.81; O138 1.63 9.70 17.71; Zn149 1.63 7.69 17.79; O164 1.93 6.64 19.39; H173 1.29 6.78 20.10; Br177 2.40 8.92 22.69; H178 2.92 8.02 21.72", "the path's end": "O121 3.21 7.15 16.79; O129 0.02 7.15 16.83; O138 1.63 9.76 17.66; Zn149 1.63 7.74 17.80; O164 0.40 4.22 20.07; H173 -0.48 4.26 19.66; Br177 1.81 7.25 20.11; H178 0.51 5.09 20.49"}, "run_times": ["search for the step's paths with the learned potential PET-MAD and D3(BJ) (178 atoms): 3,921 s on 16 vCPUs (AMD EPYC).", "starts for a second search with the learned potential PET-MAD and D3(BJ) (178 atoms): 510 s on 8 vCPUs (AMD EPYC).", "searches for saddles and their ends with a learned potential, and not DFT (178 atoms): 39 s on one shared H100.", "r²SCAN+rVV10 relaxation in VASP, with the learned potential PET-MAD choosing the steps, 9 runs (175 to 178 atoms): 979 to 5,707 s each on 32 vCPUs (AMD EPYC, Intel Xeon).", "r²SCAN+rVV10 single point in VASP, after a rough start in RPBE, 11 runs (175 to 178 atoms): 913 to 1,551 s each on 32 vCPUs (AMD EPYC, Intel Xeon).", "r²SCAN+rVV10 relaxation of a molecule in VASP, with the learned potential PET-MAD choosing the steps, 2 runs (2 to 3 atoms): 61 to 81 s each on 8 vCPUs (AMD EPYC, Intel Xeon).", "r²SCAN+rVV10 single point of a molecule in VASP, after a rough start in RPBE, 2 runs (2 to 3 atoms): 90 to 95 s each on 8 vCPUs (AMD EPYC).", "r²SCAN+rVV10 search for saddles and their ends in VASP, with the learned potential PET-MAD choosing the steps (178 atoms): 12,587 s on 32 vCPUs (Intel Xeon).", "search for the lowest product with the learned potential PET-MAD and D3(BJ) (178 atoms): 404 s on 16 vCPUs (Intel Xeon).", "first guesses at the step's saddles with the learned potential PET-MAD and D3(BJ) (178 atoms): 365 s on 16 vCPUs (Intel Xeon).", "relaxations with a learned potential, and not DFT (175 atoms): 28 s on one shared H100.", "checks of the proposed structures with the learned potential PET-MAD and D3(BJ) (178 atoms): 32 s on 8 vCPUs (AMD EPYC).", "relaxations with the learned potential PET-MAD and D3(BJ) (175 atoms): 94 s on 8 vCPUs (Intel Xeon).", "rev-vdW-DF2 single point of a molecule in VASP, after a rough start in RPBE, 2 runs (2 to 3 atoms): 32 to 34 s each on 8 vCPUs (AMD EPYC, Intel Xeon).", "RPBE single point of a molecule in VASP, after a rough start in RPBE, 2 runs (2 to 3 atoms): 15 to 17 s each on 8 vCPUs (AMD EPYC, Intel Xeon).", "HSE06-D3(BJ) single point of a molecule in VASP, after a rough start in RPBE, 2 runs (2 to 3 atoms): 23 to 26 s each on 8 vCPUs (AMD EPYC, Intel Xeon).", "rev-vdW-DF2 single point in VASP, after a rough start in RPBE, 3 runs (175 to 178 atoms): 1,171 to 1,600 s each on 16 vCPUs (AMD EPYC, Intel Xeon).", "RPBE single point in VASP, after a rough start in RPBE, 3 runs (175 to 178 atoms): 888 to 1,132 s each on 16 vCPUs (AMD EPYC, Intel Xeon).", "HSE06-D3(BJ) single point in VASP, after a rough start in RPBE, 3 runs (175 to 178 atoms): 1,888 to 2,069 s each on 32 vCPUs (AMD EPYC, Intel Xeon).", "r²SCAN+rVV10 force constants by finite differences in VASP, 3 runs (175 to 178 atoms): 7,378 to 16,875 s each on 32 vCPUs (AMD EPYC, Intel Xeon).", "r²SCAN+rVV10 force constants by finite differences in VASP, 2 runs (2 to 3 atoms): 238 to 417 s each on 8 vCPUs (AMD EPYC, Intel Xeon)."]}